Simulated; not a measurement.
{"formula": "K3IBr2", "space_group": "P-3m1", "property": "spin–orbit splittings at the band edges", "method": {"name": "r²SCAN with spin–orbit coupling", "program": "dft", "known_error": "In our tests on 11 semiconductors with no atom heavier than tellurium, r²SCAN's split-off energies were typically 5% under the measured ones (in Carrier and Wei, arXiv:cond-mat/0403409), while its gaps are usually too narrow, and its spin splittings have had only one test against measurement (Sakano et al., arXiv:1205.3005)."}, "notes": ["The bands, and so the gap, were made self-consistent with spin–orbit coupling, with no atom moved.", "The crystal has an inversion, which with time reversal keeps every level twofold, so no band's spins are split.", "The remaining notes are on the crystal's structure and ground state.", "The gap of a halide in r²SCAN+rVV10 is typically 25 to 35% too narrow, by our tests.", "With spin–orbit coupling a gap in r²SCAN+rVV10 is usually too narrow, so it needn't be nearer the real one than the gap without."], "caution": "Some of these results are doubtful; see the notes after them.", "structure": {"cell": {"a": 4.732, "c": 11.6}, "sites": [["K", "1a", 0, 0, 0], ["K", "2d", "1/3", "2/3", 0.3168], ["I", "1b", 0, 0, 0.5], ["Br", "2d", "1/3", "2/3", 0.8417]], "relaxed_in": "r²SCAN+rVV10", "starting_structure": "a calculated one from the Open Quantum Materials Database"}, "values": {"r²SCAN_gap_without_the_coupling_eV": 4.43, "r²SCAN_gap_with_the_coupling_eV": 4.12, "valence_top_at": "Γ", "conduction_bottom_at": "Γ", "valence_spin_splitting_meV": 0, "valence_spin_splitting_coefficient_α_eV_Å": 0, "conduction_spin_splitting_meV": 0, "conduction_spin_splitting_coefficient_α_eV_Å": 0}, "ground_state": {"method": "r²SCAN+rVV10", "program": "dft", "energy_above_hull_meV_per_atom": 5, "magnetic_order": "none"}, "notes_on_the_results": {"notes": ["Without the coupling, the valence edge at Γ has three levels within 466 meV. With it, the second pair of levels there lies 337 meV lower than the first, and the third 1.03 eV lower. The closest fit to one threefold level has a split-off energy of 762 meV. That doesn't count as a value, since levels so far apart may be unrelated, and fit by chance.", "Without the coupling, the conduction edge isn't a threefold level that lies clear of the other bands, so it gets no split-off energy."]}, "run_times": {"this_property": ["r²SCAN single point, 2 runs (6 atoms): 7 s (50 k-points) and 17 s (243 k-points) on 4 vCPUs (Intel Xeon).", "r²SCAN single point with band energies, 2 runs (6 atoms, 50 k-points): 10 s (bands at 3 k-points) and 12 s (bands at 51 k-points) on 4 vCPUs (Intel Xeon).", "r²SCAN+SOC single point with band energies (6 atoms, 50 k-points, with a search for the band edges over many further k-points): 8 s on 16 vCPUs (AMD EPYC).", "Together these used 5.2 vCPU-minutes."]}}